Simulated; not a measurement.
{"formula": "Ca5Ag2Ga", "space_group": "I4/mcm", "property": "surface energy and work function", "of": {"face": "(1 1 0)", "terminations": ["Ag, with 2 Ca at 0.55 Å beneath it as cut", "Ca4Ag2, with Ag at 1.38 Å beneath it as cut"]}, "method": {"name": "r²SCAN on a slab", "program": "dft", "known_error": "In our r²SCAN tests, work functions were 0.2 eV too low on average and up to 0.7 (37 faces of 16 crystals), and five elements' mean surface energies within 21% of measurement; compounds' are untested."}, "notes": ["The surface stress is rough: in our test on one face of a metal, it went from 0.8 to 1.9 N/m with the mesh and the thickness.", "The cut breaks 12.0 Ca–Ag (3.15 to 3.22 Å), 12.0 Ca–Ca (3.66 to 4.11 Å), 4.8 Ca–Ga (3.32 Å) and 1.2 Ag–Ag (2.76 Å) bonds per nm², for the two new faces together.", "The slab's two sides differ, so its energy and stress are their means, and any pair of numbers is in the order of the terminations.", "The slab is bare and stoichiometric. A learned potential (PET-OMat) chose its cut and starting positions, from which r²SCAN relaxed it, with its middle held. A reconstruction may have been missed, and no other thickness was tried."], "structure": {"cell": {"a": 7.949, "c": 14.802}, "sites": [["Ca", "4c", 0, 0, 0], ["Ca", "16l", 0.1723, 0.6723, 0.1466], ["Ag", "8h", 0.377, 0.877, 0], ["Ga", "4a", 0, 0, 0.25]], "relaxed_in": "r²SCAN", "starting_structure": "a calculated one from the Alexandria database", "slab": {"atoms": 32, "thickness_A": 11.2, "surface_cell": {"a": 9.29, "b": 9.29, "gamma": 105.6}}}, "values": {"mean_surface_energy_J_per_m2": 0.73, "work_function_eV": [3.07, 3.05], "mean_tensile_surface_stress_averaged_over_directions_N_per_m": 0.4, "outer_atoms_move_out_from_slab_middle_A": [{"Ag": -0.12}, {"Ca": -0.14, "Ag": -0.06}]}, "ground_state": {"method": "r²SCAN", "program": "dft", "energy_above_hull_meV_per_atom": 0, "magnetic_order": "none"}, "notes_on_the_results": {"notes": ["Another cut of this face gives 0.73 J/m², as the mean of its two sides.", "Another cut of this face gives 0.78 J/m²."]}, "run_times": {"this_property": ["The learned potential PET-OMat, first guess at the structure, which DFT may not use (16 atoms): 11 s on 4 vCPUs (AMD EPYC).", "The learned potential PET-OMat, screening and relaxations of candidate slabs, 4 runs (at most 112 atoms): from 59 s (1 face) to 3.5 min (13 faces) on 16 vCPUs, summing to 7.6 min.", "r²SCAN relaxation in a fixed cell, 7 runs (cell with vacuum): from 38 s (32 atoms, 16 k-points, 4 steps) to 3.1 min (64 atoms, 12 k-points, 5 steps) on 16 vCPUs (Intel Xeon), summing to 11 min.", "r²SCAN single point, 11 runs: from 36 s (16 atoms, 432 k-points) to 3.0 min (64 atoms, 24 k-points, cell with vacuum) on 16 vCPUs (Intel Xeon), summing to 17 min.", "Together these used 9.3 vCPU-hours.", "These runs were for 7 cuts of its faces together."]}}